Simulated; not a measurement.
{"formula": "Tl6MoBr12", "space_group": "P-1", "property": "orbital make-up of the electronic states", "method": {"name": "r²SCAN+rVV10, with Löwdin's projections of the states", "program": "our DFT code", "known_error": "In our tests on 61 crystals, our DFT code and VASP agreed within 0.05 eV on a centre and 1 point on a share nine times in ten, but another choice of orbitals often changes a share by 10 to 60% of itself, and typically moves a centre by 0.1 eV, or by 0.3 for an early metal's d and 0.7 for a metal's p."}, "notes": ["Our DFT code projects the states on free atoms' orbitals, made orthogonal by Löwdin's method, and our own script averages over energy, so counts and shares are approximate.", "A shell's centre is the mean energy of the middle 80% of its filled states, over all its element's atoms, and its marks are the means around their 10% and 90% points. Its count includes its share of the bonds, so a formally empty shell has one too.", "Energies are from the Fermi level, and states are counted down to −17 eV. A shell may have gaps between its marks, so its centre is a mean and needn't be a level. Weight in a distant band can pull a mark far out, and the centre too.", "Densities of states are of both spins, and are converged to about 5%, except beside narrow peaks and in dips. Those at the Fermi level are averaged over about 0.1 eV, so beside a steep edge they take in its tail.", "The rest of the states lies in shells that aren't named, such as most elements' outer s, or in no orbital, as between the atoms. Most metals' empty p shells aren't projected on, so their neighbours' counts and shares take in part of that weight.", "These states are calculated without spin–orbit coupling, which would split Br 4p and Tl 6p.", "The remaining notes are on the crystal's structure and ground state.", "Without a U, r²SCAN+rVV10 can turn an insulating oxide or halide with moments into a metal.", "r²SCAN+rVV10 can give a metal moments that are too large, or that the real one lacks, and can choose the wrong order."], "structure": {"cell": {"a": 8.074, "b": 8.481, "c": 9.163, "alpha": 89.62, "beta": 86.42, "gamma": 78.32}, "sites": [["Tl", "2i", 0.1574, 0.6565, 0.3319], ["Tl", "2i", 0.2422, 0.1795, 0.4008], ["Tl", "2i", 0.3476, 0.3232, 0.8687], ["Mo", "1a", 0, 0, 0], ["Br", "2i", 0.0655, 0.6967, 0.0032], ["Br", "2i", 0.088, 0.005, 0.7272], ["Br", "2i", 0.1389, 0.5312, 0.6317], ["Br", "2i", 0.2969, 0.0014, 0.0634], ["Br", "2i", 0.4245, 0.4082, 0.1996], ["Br", "2i", 0.4289, 0.8125, 0.422]], "relaxed_in": "r²SCAN+rVV10", "starting_structure": "a calculated one from the Alexandria database"}, "values": {"filled_shells": {"Tl 6s": {"electrons_per_atom": 1.8, "centre_eV": -4.07, "lower_mark_eV": -5.7, "upper_mark_eV": -0.7}, "Tl 6p": {"electrons_per_atom": 0.9, "centre_eV": null, "lower_mark_eV": null, "upper_mark_eV": -1.4}, "Mo 4d": {"electrons_per_atom": 4.7, "centre_eV": -3.19, "lower_mark_eV": null, "upper_mark_eV": -0.4}, "Br 4p": {"electrons_per_atom": 5.3, "centre_eV": -2.35, "lower_mark_eV": -4.5, "upper_mark_eV": -1.0}}, "states_at_the_fermi_level_per_eV_per_atom": 0.21, "mean_states_per_eV_per_atom_in_ranges_from_the_fermi_level": {"−1.5 to 0 eV": 0.69, "−0.3 to 0 eV": 0.27, "0 to 0.3 eV": 0.35, "0 to 1.5 eV": 0.17}, "shares_at_the_fermi_level_percent": {"Br 4p": 50, "Mo 4d": 28, "Tl 6s": 19, "Tl 6p": 3, "the rest": 1}, "states_at_the_fermi_level_per_eV_per_atom_of_its_element": {"Tl 6s": 0.12, "Tl 6p": 0.019, "Mo 4d": 1.1, "Br 4p": 0.16}}, "ground_state": {"method": "r²SCAN+rVV10", "program": "our DFT code", "energy_above_hull_meV_per_atom": 79, "magnetic_order": "antiferromagnetic"}, "notes_on_the_results": {"notes": ["Part of Tl 6p lies far down, among the s bands, which pull its lower mark down to −14.6 eV, and can pull its centre too, which comes out at −4.95 eV, so neither is given as a value.", "Part of Mo 4d lies far down, among the s bands, which pull its lower mark down to −7.2 eV, so that isn't given as a value.", "Within 1.5 eV of the Fermi level the density of states, per eV and atom and averaged over about 0.1 eV, is highest (1.59) at the lower end of that range. Unaveraged, it is under 0.002, as in a gap or a very light band, from about +0.48 to +1.07 eV.", "The remaining notes are on the crystal's structure and ground state.", "The crystal's relaxation began in space group R-3 with 19 atoms in the primitive cell, and didn't keep that symmetry."]}, "run_times": {"this_property": ["Our DFT code, r²SCAN+rVV10 single point with density of states (38 atoms, 60 k-points, 252-point k-mesh for the density of states, spin-polarised): 16 min on 16 vCPUs (Intel Xeon)."]}}